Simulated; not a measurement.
{"formula": "Pb2O3", "space_group": "P2_1/c", "property": "the band gap in LAK, TASK, mTASK or HLE17, semilocal stand-ins for a hybrid", "method": {"name": "a meta-GGA made for gaps, starting from the crystal as relaxed in r²SCAN", "program": "VASP 6.6.1", "settings": {"functional": "TASK"}, "run_in": "TASK", "in_general": "Each meta-GGA is self-consistent on the ground state's structure and magnetic order, without spin–orbit coupling. Against measured gaps, our mean signed errors for s–p semiconductors and for insulators over 4.5 eV were: TASK +0.1 and −0.5 eV, mTASK +0.4 and +0.5, LAK −0.2 and −2.4, HLE17 −0.3 and −1.7, and r²SCAN −0.6 and −2.5. All were low for oxides with empty d shells, and TASK averaged −0.7 in oxides and fluorides. VASP gives the levels, and our own scripts find the band edges. Any check in GPAW calls Libxc through a wrapper of our own for LAK and HLE17, and makes some of its PAW files afresh.", "caveats": ["With Tl, Pb or Bi, TASK's gaps lay 0.9 eV over the measured ones on average in our 15 tests, partly for want of spin–orbit coupling."]}, "notes": ["With Tl, Pb or Bi, TASK's gaps lay 0.9 eV over the measured ones on average in our 15 tests, partly for want of spin–orbit coupling."], "values": {"band_gap_in_TASK_in_eV": 1.74, "excess_of_the_least_direct_gap_over_the_band_gap_in_TASK_in_eV": 0.13}, "structure": {"cell": {"a": 7.601, "b": 5.673, "c": 7.879, "beta": 113.02}, "sites": [["Pb", "4e", 0.0871, 0.2457, 0.1165], ["Pb", "4e", 0.3876, 0.7423, 0.8499], ["O", "4e", 0.0629, 0.0697, 0.3584], ["O", "4e", 0.1907, 0.5899, 0.551], ["O", "4e", 0.3677, 0.1272, 0.7621]], "relaxed_in": "r²SCAN", "starting_structure": "a calculated one from the Materials Project"}, "notes_on_the_results": {"notes": ["Band gap in TASK, by VASP, on the structure that r²SCAN gave: 1.74 eV, indirect, from a point near k = (0.06, 0.19, −0.06) to the zone-boundary point k = (0.5, 0, 0). The least direct gap is 1.87 eV, at the zone-boundary point k = (0.5, 0, 0). Here k is in the reciprocal axes of the conventional cell.", "Band gap in r²SCAN itself, by our DFT code in the ground state: 1.41 eV, indirect, from a point near k = (0.06, 0.19, −0.06) to the zone-boundary point k = (0.5, 0, 0)."]}, "run_times": {"this_calculation": ["VASP, TASK ground state and band-edge search (20 atoms, 36 k-points): 19 min on 16 vCPUs (AMD EPYC)."]}}